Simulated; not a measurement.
{"formula": "Zr2AuIn", "space_group": "P4/mmm", "property": "orbital make-up of the electronic states", "method": {"name": "r²SCAN, with Löwdin's projections of the states", "program": "our DFT code", "known_error": "In our tests on 61 crystals, our DFT code and VASP agreed within 0.05 eV on a centre and 1 point on a share nine times in ten, but another choice of orbitals often changes a share by 10 to 60% of itself, and typically moves a centre by 0.1 eV, or by 0.3 for an early metal's d and 0.7 for a metal's p."}, "notes": ["Our DFT code projects the states on free atoms' orbitals, made orthogonal by Löwdin's method, and our own script averages over energy, so counts and shares are approximate.", "A shell's centre is the mean energy of the middle 80% of its filled states, over all its element's atoms, and its marks are the means around their 10% and 90% points. Its count includes its share of the bonds, so a formally empty shell has one too.", "Energies are from the Fermi level, and states are counted down to −12 eV, or −17 for Zr 4d, In 5s and In 5p. A shell may have gaps between its marks, so its centre is a mean and needn't be a level. Weight in a distant band can pull a mark far out, and the centre too.", "Densities of states are of both spins, and are converged to about 5%, except beside narrow peaks and in dips. Those at the Fermi level are averaged over about 0.1 eV, so beside a steep edge they take in its tail.", "The rest of the states lies in shells that aren't named, such as most elements' outer s, or in no orbital, as between the atoms. Most metals' empty p shells aren't projected on, so their neighbours' counts and shares take in part of that weight.", "These states are calculated without spin–orbit coupling, which would split Au 5d and In 5p."], "values": {"filled_shells": {"Zr 4d": {"electrons_per_atom": 3.1, "centre_eV": -1.85, "lower_mark_eV": -5.6, "upper_mark_eV": -0.3}, "Au 5d": {"electrons_per_atom": 9.5, "centre_eV": -5.22, "lower_mark_eV": -6.1, "upper_mark_eV": -3.7}, "In 5s": {"electrons_per_atom": 1.1, "centre_eV": -6.15, "lower_mark_eV": -8.4, "upper_mark_eV": -3.0}, "In 5p": {"electrons_per_atom": 2.3, "centre_eV": -2.79, "lower_mark_eV": -6.6, "upper_mark_eV": -0.9}}, "states_at_the_fermi_level_per_eV_per_atom": 0.73, "mean_states_per_eV_per_atom_in_ranges_from_the_fermi_level": {"−1.5 to 0 eV": 0.78, "−0.3 to 0 eV": 0.56, "0 to 0.3 eV": 0.87, "0 to 1.5 eV": 0.63}, "shares_at_the_fermi_level_percent": {"Zr 4d": 78, "In 5p": 6, "Au 5d": 4, "In 5s": 1, "the rest": 11}, "states_at_the_fermi_level_per_eV_per_atom_of_its_element": {"Zr 4d": 1.13, "Au 5d": 0.12, "In 5s": 0.024, "In 5p": 0.18}}, "structure": {"cell": {"a": 3.138, "c": 8.406}, "sites": [["Zr", "2g", 0, 0, 0.2357], ["Au", "1c", 0.5, 0.5, 0], ["In", "1d", 0.5, 0.5, 0.5]], "relaxed_in": "r²SCAN", "starting_structure": "a calculated one from the Alexandria database"}, "ground_state": {"method": "r²SCAN", "program": "our DFT code", "energy_above_hull_meV_per_atom": 23, "magnetic_order": "none"}, "notes_on_the_results": {"notes": ["Within 1.5 eV of the Fermi level the density of states, per eV and atom and averaged over about 0.1 eV, is highest (1.15) at −0.65 eV. It stays above half of that from −1.23 to −0.28 eV. Within 1.5 eV of the Fermi level it is lowest (0.36) at the lower end of that range."]}, "run_times": {"this_property": ["Our DFT code, r²SCAN single point with density of states (4 atoms, 605 k-points, 3,528-point k-mesh for the density of states): 22 s on 4 vCPUs (AMD EPYC)."]}}